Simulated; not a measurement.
{"formula": "Pd2Cu3", "space_group": "P4/mmm", "property": "relaxed structure and formation energy", "method": {"name": "r²SCAN", "program": "dft", "known_error": "On alloys and other crystals with few anions or none in our tests, it missed measured formation enthalpies by 0.05 eV per atom and volumes by 1.5% on average. Its competing phases and elements may have used any of our builds. Put on one zero, their energies agreed within 0.13 meV per atom in nine of ten, but about one magnetic run in fifty ended in another state."}, "notes": ["A learned potential took the relaxation's first steps, and DFT finished it. No distortion of lower symmetry was looked for, except any that an order of spins or orbitals brings, so the crystal may be unstable against one.", "The hull is built from a list of measured and predicted phases of these elements, in the same method. Most of those were relaxed by a learned potential and then loosely by DFT, which in a few left the potential's cell as it was.", "In our tests the cohesive energies of 22 transition metals missed by 0.4 eV per atom on average, and a compound carries its elements' errors in proportion.", "The states at the Fermi level are averaged over about 0.1 eV.", "A label such as Pd1 counts that element's sites, in the structure's order.", "The formation energy is relative to fcc Pd (ferromagnetic in r²SCAN, unlike the real metal; the moments lower that metal by about 10 meV per Pd atom) and fcc Cu.", "Our list of phases has no other structure of this formula, so none was compared.", "The relaxed crystal is itself among the listed phases, one from the Materials Project."], "structure": {"cell": {"a": 2.973, "c": 14.56}, "sites": [["Pd", "2g", 0, 0, 0.1912], ["Pd", "2g", 0, 0, 0.3971], ["Cu", "1a", 0, 0, 0], ["Cu", "1d", 0.5, 0.5, 0.5], ["Cu", "2h", 0.5, 0.5, 0.0891], ["Cu", "2h", 0.5, 0.5, 0.2949]], "relaxed_in": "r²SCAN", "before_relaxation": {"source": "a calculated one from the Materials Project", "space_group": "P4/mmm", "cell": {"a": 2.973, "c": 14.596}, "sites": [["Pd", "2g", 0, 0, 0.1913], ["Pd", "2g", 0, 0, 0.3973], ["Cu", "1a", 0, 0, 0], ["Cu", "1d", 0.5, 0.5, 0.5], ["Cu", "2h", 0.5, 0.5, 0.0889], ["Cu", "2h", 0.5, 0.5, 0.2954]]}}, "values": {"formation_energy_eV_per_atom": -0.11, "energy_above_hull_meV_per_atom": 8, "cohesive_energy_eV_per_atom": 4.09, "band_gap_eV": 0.0, "states_at_fermi_level_per_eV_per_atom": 0.28, "unenhanced_sommerfeld_coefficient_mJ_per_K2_per_mol_of_atoms": 0.66, "density_g_per_cm3": 10.41, "volume_Å3_per_atom": 12.87, "magnetic_order": "none", "dimensions_of_bonding": 3, "is_polar": false, "nearest_neighbours_Å": {"Cu–Cu": 2.47, "Pd–Cu": 2.57}, "neighbours": {"Pd1": "9 Cu (4 at 2.57, 4 at 2.59 and 1 at 2.78 Å) and 5 Pd (4 at 2.97 and 1 at 3.00 Å)", "Pd2": "8 Cu at 2.58 Å and 6 Pd (4 at 2.97, 1 at 2.99 and 1 at 3.00 Å)", "Cu1": "8 Cu at 2.47 Å and 2 Pd at 2.78 Å", "Cu2": "8 Pd at 2.58 Å and 6 Cu (4 at 2.97 and 2 at 2.99 Å)", "Cu3": "10 Cu (5 at 2.47 to 2.60 and 5 at 2.97 to 3.00 Å) and 4 Pd at 2.57 Å", "Cu4": "8 Pd (4 at 2.58 and 4 at 2.59 Å) and 6 Cu (4 at 2.97, 1 at 2.99 and 1 at 3.00 Å)"}, "lowest_mixture_of_other_formulas": [{"formula": "Pd3Cu4", "space_group": "R-3", "share_of_atoms": 0.84, "formation_energy_eV_per_atom": -0.121, "structure_is_from": "Alexandria"}, {"formula": "PdCu3", "space_group": "P4/mmm", "share_of_atoms": 0.16, "formation_energy_eV_per_atom": -0.102, "structure_is_from": "the Materials Project"}], "energy_above_that_mixture_meV_per_atom": 8}, "notes_on_the_results": {"notes": ["No lower state came from starting with parallel spins."]}, "run_times": {"relaxation_and_ground_state": ["The learned potential PET-MAD, first guess at the structure, which DFT may not use (10 atoms): 12 s on 4 vCPUs (AMD EPYC).", "r²SCAN single point, 5 runs (10 atoms): from 6 s (64 k-points, spin-polarised) to 30 s (676 k-points) on 4 vCPUs, summing to 82 s.", "r²SCAN relaxation (10 atoms, 324 k-points, 4 steps): 50 s on 4 vCPUs (AMD EPYC 7R43).", "r²SCAN single point with band energies (10 atoms, 507 k-points, bands at 175 k-points): 1.9 min on 4 vCPUs (AMD EPYC 7R43).", "Together these used 17 vCPU-minutes."]}}